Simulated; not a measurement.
{"layers_of": "NH", "formula": "HN", "series": "Only the coverage changes.", "face": "θ-CuAl₂(101)", "about": "Part of a network of reactions for the thermal atomic layer deposition of CuAl2 on itself. The slab was cut from the crystal at rev-vdW-DF2's lattice (a = 6.044, c = 4.870 Å), and is 6.3 Å thick, with its lowest 42% of atoms held and Al and Cu outermost. In rev-vdW-DF2 its surface energy is 20% above that of the lowest face that was tried, (001), at chemical potentials midway between those of the film's equilibria with its two neighbouring solids. In rev-vdW-DF2's tests of this slab with Cl, CO and an adatom, a finer k-mesh than the energies' moved an energy of adsorption by up to 0.03 eV (2.5%), a wider cell (where the site was the same) by 0.01 eV (1.1%), and more held layers by 0.11 eV (10.4%), where the percentages are of those energies' mean size. By rev-vdW-DF2's static energies this ending would take up more Al even at the film's Al-poor limit, so a lone fragment here binds to a face that would probably be partly covered. The film is taken to be this form of the crystal, though it may grow in another, or be amorphous.", "method": "Plane-wave PAW DFT in our DFT code. rev-vdW-DF2 made the structures and vibrations, from starts that learned potentials proposed, and r²SCAN+rVV10, optB88-vdW and RPBE are single points on those structures. optB88-vdW is close kin to rev-vdW-DF2, so their agreement shows little. RPBE has no dispersion, so it binds large fragments too weakly, to the slab and to each other. A star marks what is adsorbed. Energies are electronic, with no zero-point energy unless they say so. PET-MAD ran with D3 dispersion. The slab is Al48Cu24, with its lowest 30 atoms held, in a cell of 1.41 nm² by 22.5 Å, with a dipole correction. Its k-mesh is 2×2 shifted for structures and 3×3 shifted for energies, which are extrapolated from a Gaussian smearing of 0.2 eV. Each energy had a search for lower electronic states. rev-vdW-DF2's also tested for a magnet, and the other methods have spin only where it found one. Each layer is the lowest that was found with every copy whole and touching the slab, and with no atom of the slab over about 1.8 Å from its site. It has to repeat with the cell, so an order that doesn't fit is missed. Copies may not come within bonding distance, of about 1.25 single bonds, except by metal, Si or B atoms, or as bare P. Nothing here tests a layer against breaking up, or against a compound of the film.", "known_errors": ["Against 9 binding energies of H, O and small molecules on Ru, Rh and Ir, derived from measurements, the mean absolute error was 0.33 eV (29% of the mean size) in rev-vdW-DF2, 0.49 (43%) in r²SCAN+rVV10, 0.33 (29%) in optB88-vdW and 0.29 (25%) in RPBE. In rev-vdW-DF2, all of them were too strong. RPBE's error is mostly that of NH₃ and two alkanes, which it binds too weakly or not at all. In rev-vdW-DF2, 7 differences between them of over 0.2 eV (0.61 on average) were 25% off, and 100% had the right sign. So rev-vdW-DF2 missed our pass mark (0.2 eV and 25%, with differences under 50% off and 85% right in sign). Trends between faces are barely tested. No measured case had a halogen, a precursor or a large ligand, or was on Mo or a compound.", "Against the 7 densest layers seen in vacuum on Ru and Rh, the mean absolute error was 0.10 of a layer (17% of the mean size) in rev-vdW-DF2, 0.14 (23%) in r²SCAN+rVV10, 0.10 (17%) in optB88-vdW and 0.08 (14%) in RPBE. Ours end where one more molecule binds by under 30 kT, partly at assumed temperatures, and Cl's and Br's were 56% and 31% too dense in rev-vdW-DF2, though slow sticking may limit the measured ones. Against 2 measured falls of binding with coverage on Ru, the mean absolute error was 0.18 eV (41% of the mean size) in rev-vdW-DF2, 0.15 (34%) in r²SCAN+rVV10, 0.18 (40%) in optB88-vdW and 0.07 (16%) in RPBE. So rev-vdW-DF2 met our pass mark (20% in the layers, and 0.2 eV and 50% in the falls). No measured case was of a large ligand, or on Mo or a compound.", "For 42 random fragments and faces, a search twice as long from another seed differed by 0.010 eV a copy on average over 216 counts (4% of their mean change with coverage), and 0.24 at worst, where no atom of the slab had moved by over 0.8 Å. Where one had, it was 0.037 eV a copy on average over 69 counts (11% of their mean change with coverage), and 0.23 at worst.", "In 54 random cases with no spin in the narrower cells, VASP's r²SCAN+rVV10 gave the changes in a copy's mean energy with coverage within 0.011 eV of this program's on average (2.4% of their mean size), and 0.05 eV at worst."], "search": "At each count the learned potential PET-MAD began 80 to 96 relaxations, of ordered and random arrangements and of changes to the lowest. Another learned potential also ranked the lowest, with short anneals. DFT relaxed up to 5 of each count, and a lower one may exist.", "reaction": "NH3(g) → NH* + H2(g)", "how_to_read": "A further copy's energy is the mean for those added since the row before. Structures have z from the clean slab's highest atom. Distances between copies leave out H. Only the last listed copy vibrates, with everything else still, and it needn't be a typical one.", "clean_face_in_rev-vdW-DF2": {"sides_Å": [[12.09, 0.0], [-3.02, 11.64]], "repeats_of_its_smallest_cell": 6, "work_function_eV": 4.6, "highest_atoms_Å": "Cu -0.02 5.92 -2.20; Cu 6.03 5.92 -2.20; Cu 3.01 2.04 -2.20; Cu 9.05 2.04 -2.20; Cu 9.05 9.81 -2.20; Cu 3.01 9.81 -2.20; Al 10.03 4.37 -1.84; Al 3.99 4.37 -1.84; Al 0.96 0.49 -1.84; Al 7.01 0.49 -1.84; Al 7.01 8.26 -1.84; Al 0.96 8.26 -1.84; Al 2.02 5.88 -0.70; Al 8.06 5.88 -0.70; Al 5.04 2.00 -0.70; Al 11.09 1.99 -0.70; Al -1.00 9.76 -0.70; Al 5.04 9.76 -0.70; Cu 0.02 4.31 -0.32; Cu 6.06 4.31 -0.31; Cu 3.04 0.43 -0.31; Cu 9.08 0.42 -0.32; Cu 9.08 8.19 -0.32; Cu 3.04 8.19 -0.32; Al 4.68 6.40 0.00; Al -1.36 6.40 0.00; Al 7.71 2.52 0.00; Al 1.66 2.52 0.00; Al 1.66 10.29 0.00; Al 7.71 10.28 0.00"}, "layers": [{"copies": 1, "per_nm²": 0.7, "each_further_copy_eV": {"rev-vdW-DF2": -0.68, "r²SCAN+rVV10": -0.66, "optB88-vdW": -0.8, "RPBE": -0.29, "range": "0.51 eV, 84% of their mean size (0.14 eV without RPBE)", "signs": "agree"}, "in_rev-vdW-DF2": {"copies_by_their_bonds": {"N to 2 Al and 1 Cu": 1}, "bonds_to_the_slab_Å": {"N–Al": "1.86 to 1.92", "N–Cu": "2.06"}, "mean_bader_charge_e": -1.45, "work_function_eV": 4.42, "largest_move_of_a_slab_atom_Å": 0.6, "the_last_copy's_wavenumbers_cm-1": "309 465 523 695 859 3391", "structure_Å": "N 6.39 5.91 0.85; H 6.47 5.79 1.87"}}, {"copies": 3, "per_nm²": 2.1, "each_further_copy_eV": {"rev-vdW-DF2": -0.92, "r²SCAN+rVV10": -1.0, "optB88-vdW": -1.08, "RPBE": -0.28, "range": "0.80 eV, 98% of their mean size (0.16 eV without RPBE)", "signs": "agree"}, "mean_of_all_copies_eV": {"rev-vdW-DF2": -0.84, "r²SCAN+rVV10": -0.89, "optB88-vdW": -0.99, "RPBE": -0.28}, "in_rev-vdW-DF2": {"copies_by_their_bonds": {"N to 3 Al": 2, "N to 2 Al and 1 Cu": 1}, "bonds_to_the_slab_Å": {"N–Al": "1.88 to 1.97", "N–Cu": "2.09"}, "to_the_nearest_other_copy_Å": "3.14 to 3.25", "mean_bader_charge_e": -1.61, "work_function_eV": 4.29, "largest_move_of_a_slab_atom_Å": 0.78, "the_last_copy_is_bonded": "N to 2 Al and 1 Cu", "the_last_copy's_wavenumbers_cm-1": "297 506 538 683 877 3382", "structure_Å": "N 0.32 8.98 -0.13; H 0.25 8.25 0.59; N 6.18 9.00 -0.10; H 6.15 8.24 0.60; N 3.18 9.71 0.93; H 3.22 9.57 1.95"}}, {"copies": 6, "per_nm²": 4.3, "each_further_copy_eV": {"rev-vdW-DF2": -0.96, "r²SCAN+rVV10": -1.04, "optB88-vdW": -1.08, "RPBE": -0.52, "range": "0.56 eV, 62% of their mean size (0.12 eV without RPBE)", "signs": "agree"}, "mean_of_all_copies_eV": {"rev-vdW-DF2": -0.9, "r²SCAN+rVV10": -0.96, "optB88-vdW": -1.04, "RPBE": -0.4}, "in_rev-vdW-DF2": {"copies_by_their_bonds": {"N to 2 Al and 1 Cu": 4, "N to 3 Al": 2}, "bonds_to_the_slab_Å": {"N–Al": "1.87 to 1.98", "N–Cu": "2.01 to 2.04"}, "to_the_nearest_other_copy_Å": "3.16 to 3.17", "mean_bader_charge_e": -1.53, "work_function_eV": 3.78, "largest_move_of_a_slab_atom_Å": 0.66, "the_last_copy_is_bonded": "N to 2 Al and 1 Cu", "the_last_copy's_wavenumbers_cm-1": "345 453 556 651 869 3373", "structure_Å": "N 0.32 9.13 -0.02; H 0.25 8.40 0.70; N 6.36 9.13 -0.02; H 6.30 8.40 0.70; N 3.31 9.51 0.95; H 3.43 9.31 1.95; N 9.36 9.51 0.95; H 9.47 9.31 1.95; N 4.53 0.44 0.71; H 4.48 0.65 1.71; N 10.57 0.44 0.71; H 10.52 0.65 1.71"}}, {"copies": 9, "per_nm²": 6.4, "each_further_copy_eV": {"rev-vdW-DF2": -0.67, "r²SCAN+rVV10": -0.73, "optB88-vdW": -0.81, "RPBE": -0.1, "range": "0.71 eV, 123% of their mean size (0.14 eV without RPBE)", "signs": "agree"}, "mean_of_all_copies_eV": {"rev-vdW-DF2": -0.82, "r²SCAN+rVV10": -0.88, "optB88-vdW": -0.96, "RPBE": -0.3}, "in_rev-vdW-DF2": {"copies_by_their_bonds": {"N to 2 Al and 1 Cu": 5, "N to 3 Al": 4}, "bonds_to_the_slab_Å": {"N–Al": "1.85 to 2.02", "N–Cu": "1.99 to 2.14"}, "to_the_nearest_other_copy_Å": "3.12 to 3.27", "mean_bader_charge_e": -1.55, "work_function_eV": 3.45, "largest_move_of_a_slab_atom_Å": 0.77, "the_last_copy_is_bonded": "N to 3 Al", "the_last_copy's_wavenumbers_cm-1": "361 466 511 741 817 3264", "structure_Å": "N 6.22 5.80 0.91; H 6.27 5.56 1.91; N 3.15 9.77 0.95; H 3.18 9.57 1.95; N 0.16 5.75 0.92; H 0.20 5.52 1.92; N 10.62 0.48 0.65; H 10.56 0.74 1.64; N 9.38 9.59 0.99; H 9.46 9.34 1.98; N 0.23 9.01 -0.11; H 0.22 8.28 0.62; N 9.23 4.99 -0.08; H 9.16 4.18 0.55; N 6.31 9.24 0.01; H 6.28 8.50 0.73; N 3.23 5.00 -0.09; H 3.22 4.18 0.54"}}, {"copies": 12, "per_nm²": 8.5, "each_further_copy_eV": {"rev-vdW-DF2": -0.62, "r²SCAN+rVV10": -0.71, "optB88-vdW": -0.73, "RPBE": -0.1, "range": "0.63 eV, 117% of their mean size (0.11 eV without RPBE)", "signs": "agree"}, "mean_of_all_copies_eV": {"rev-vdW-DF2": -0.77, "r²SCAN+rVV10": -0.84, "optB88-vdW": -0.9, "RPBE": -0.25}, "in_rev-vdW-DF2": {"copies_by_their_bonds": {"N to 2 Al and 1 Cu": 6, "N to 3 Al": 5, "N to 2 Al": 1}, "bonds_to_the_slab_Å": {"N–Al": "1.85 to 2.00", "N–Cu": "2.01 to 2.25"}, "to_the_nearest_other_copy_Å": "2.94 to 3.25", "mean_bader_charge_e": -1.55, "work_function_eV": 3.14, "largest_move_of_a_slab_atom_Å": 0.79, "the_last_copy_is_bonded": "N to 3 Al", "the_last_copy's_wavenumbers_cm-1": "348 492 559 833 907 3256", "structure_Å": "N 6.32 8.91 -0.15; H 6.31 8.18 0.57; N 6.14 5.93 0.91; H 6.14 5.69 1.90; N 0.30 5.95 0.96; H 0.33 5.82 1.97; N 0.23 10.44 0.79; H 0.12 10.75 1.77; N 5.71 0.68 -0.06; H 6.39 0.80 0.71; N 3.08 2.13 0.94; H 3.06 1.88 1.93; N 8.93 4.70 -0.11; H 9.62 4.81 0.66; N 9.14 9.97 1.00; H 9.07 9.71 1.99; N 0.27 1.15 -0.14; H 0.26 0.39 0.56; N 9.35 1.95 0.93; H 9.38 1.69 1.92; N 3.42 9.67 0.98; H 3.48 9.34 1.95; N 3.23 5.06 -0.14; H 3.23 4.32 0.58"}}, {"copies": 15, "per_nm²": 10.7, "mean_of_all_copies_eV": {"rev-vdW-DF2": -0.76, "r²SCAN+rVV10": -0.85, "optB88-vdW": -0.9, "RPBE": -0.24}, "in_rev-vdW-DF2": {"copies_by_their_bonds": {"N to 2 Al and 1 Cu": 10, "N to 3 Al": 5}, "bonds_to_the_slab_Å": {"N–Al": "1.84 to 1.98", "N–Cu": "2.00 to 2.15"}, "to_the_nearest_other_copy_Å": "2.72 to 3.17", "mean_bader_charge_e": -1.53, "work_function_eV": 2.93, "largest_move_of_a_slab_atom_Å": 1.07, "the_last_copy_is_bonded": "N to 2 Al and 1 Cu", "the_last_copy's_wavenumbers_cm-1": "340 444 601 672 893 3343", "structure_Å": "N 0.36 6.20 1.05; H 0.15 6.04 2.04; N 9.29 9.78 0.97; H 9.19 9.51 1.95; N 3.52 9.96 0.95; H 3.55 9.61 1.91; N 3.56 6.99 1.09; H 3.53 7.54 1.96; N 0.06 0.72 -0.27; H 0.75 0.68 0.50; N 5.88 0.71 -0.29; H 6.60 0.68 0.46; N 3.46 2.08 1.08; H 3.38 1.78 2.05; N 9.11 4.62 -0.11; H 9.80 4.81 0.64; N 2.91 4.69 -0.19; H 3.65 4.73 0.53; N 0.50 3.10 1.03; H 0.47 3.54 1.95; N 6.07 8.60 -0.17; H 6.78 8.69 0.58; N 6.62 6.04 0.99; H 6.67 5.67 1.94; N 9.58 1.93 1.07; H 9.52 1.58 2.03; N 6.59 3.02 1.02; H 6.56 3.48 1.93; N 0.35 10.57 0.82; H 0.27 10.82 1.81"}}, {"copies": 18, "per_nm²": 12.8, "mean_of_all_copies_eV": {"rev-vdW-DF2": -0.73, "r²SCAN+rVV10": -0.83, "optB88-vdW": -0.87, "RPBE": -0.2}, "in_rev-vdW-DF2": {"copies_by_their_bonds": {"N to 2 Al and 1 Cu": 12, "N to 3 Al": 6}, "bonds_to_the_slab_Å": {"N–Al": "1.83 to 1.92", "N–Cu": "2.02 to 2.13"}, "to_the_nearest_other_copy_Å": "2.73 to 2.86", "mean_bader_charge_e": -1.53, "work_function_eV": 2.9, "largest_move_of_a_slab_atom_Å": 0.94, "the_last_copy_is_bonded": "N to 2 Al and 1 Cu", "the_last_copy's_wavenumbers_cm-1": "376 489 597 669 855 3421", "structure_Å": "N 0.61 6.05 1.07; H 0.53 5.71 2.03; N 9.68 9.93 1.07; H 9.60 9.59 2.03; N 3.63 9.93 1.07; H 3.55 9.59 2.03; N 3.67 6.95 1.02; H 3.65 7.42 1.93; N 0.07 0.74 -0.29; H 0.79 0.79 0.45; N 6.11 0.74 -0.29; H 6.84 0.79 0.46; N 3.63 2.17 1.07; H 3.55 1.83 2.03; N 9.13 4.63 -0.29; H 9.86 4.67 0.46; N 3.09 4.63 -0.29; H 3.81 4.67 0.46; N 0.65 3.07 1.02; H 0.62 3.54 1.93; N 6.11 8.51 -0.29; H 6.84 8.55 0.45; N 6.66 6.05 1.07; H 6.58 5.71 2.03; N 9.68 2.17 1.07; H 9.60 1.83 2.03; N 6.70 3.07 1.02; H 6.67 3.54 1.93; N 0.65 10.84 1.02; H 0.63 11.30 1.93; N 0.07 8.51 -0.29; H 0.79 8.55 0.46; N 9.72 6.95 1.02; H 9.69 7.42 1.93; N 6.70 10.83 1.02; H 6.67 11.30 1.93"}}], "denser_layers": "With 21 copies DFT's relaxations left no such layer: one of the slab's atoms left its site (3 starts). So the last row is where the search ended, and a real layer may saturate before or after it.", "unevenness": "In rev-vdW-DF2 these counts lie above patches of a thinner and a denser layer: 3 (0.18 eV a cell). Either the copies gather into islands, or the denser layer rebuilds the face, or the cell or the search missed a lower arrangement.", "whether_the_methods_agree_on_further_copies": {"margin_eV": 0.05, "on_each_member's_sign": {"agree": 5, "disagree": 0}, "on_each_pair's_order": {"agree": 5, "disagree": 1, "too_close_to_tell": 4}}, "doubts": ["Some of these results are doubtful; see the notes after them."], "notes_on_the_results": {"doubts": ["With 15, 18 in the cell, atoms of the slab move by up to 1.1 Å, which the listed structures don't show. So those energies include a lifting of atoms or a rebuilding of the face, which wasn't searched for itself. They can lie several eV a cell above the lowest, so no further copy's energy is listed between such a row and the next."]}, "run_times": ["a search for a fragment's layers with the learned potential PET-MAD (114 atoms): 1,629 s on 16 vCPUs (AMD EPYC).", "anneals by molecular dynamics, and relaxations with a learned potential, and not DFT, 8 runs (74 to 114 atoms): 90 to 137 s each on one shared H100.", "relaxations with a learned potential, and not DFT, 8 runs (74 to 114 atoms): 1 to 7 s each on one shared H100.", "rev-vdW-DF2 relaxation of a slab in our DFT code, 31 runs (72 to 114 atoms): 35 to 1,305 s each on 16 vCPUs (AMD EPYC, Intel Xeon).", "rev-vdW-DF2 single point on a slab in our DFT code, with a search for lower electronic states, 9 runs (72 to 108 atoms): 18 to 842 s each on 16 vCPUs (AMD EPYC, Intel Xeon).", "r²SCAN+rVV10 single point on a slab in our DFT code, with a search for lower electronic states, 8 runs (72 to 108 atoms): 119 to 469 s each on 16 vCPUs (AMD EPYC, Intel Xeon).", "optB88-vdW single point on a slab in our DFT code, with a search for lower electronic states, 8 runs (72 to 108 atoms): 28 to 97 s each on 16 vCPUs (AMD EPYC, Intel Xeon).", "RPBE single point on a slab in our DFT code, with a search for lower electronic states, 8 runs (72 to 108 atoms): 21 to 127 s each on 16 vCPUs (AMD EPYC, Intel Xeon).", "rev-vdW-DF2 force constants of an adsorbate by finite differences in our DFT code, 7 runs (74 to 108 atoms): 197 to 502 s each on 16 vCPUs (AMD EPYC, Intel Xeon)."]}